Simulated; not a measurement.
{"formula": "Ba4P2O", "space_group": "Cmce", "property": "infrared spectrum", "method": {"name": "r²SCAN+rVV10, from the harmonic vibrations at Γ and the Born charges, with the response to a field in r²SCAN", "program": "dft", "known_error": "In our tests of r²SCAN on 200 measured infrared and Raman lines of 41 crystals, half of the frequencies were within 1.6% and nine in ten within 7%, soft ones worst, but no intensity was compared with a measurement."}, "notes": ["By symmetry, the optical modes are 5Ag + 4B1g + 3B2g + 6B3g, seen in Raman spectra alone; 7B1u + 6B2u + 4B3u, seen in infrared spectra alone; and 4Au, seen in neither.", "The lines are at their harmonic, transverse frequencies, and a negative one is imaginary. Stability away from Γ wasn't calculated. Intensities are areas, averaged over directions and for a mole of the formula as it's written. A relative one has the largest as 100, and is null where symmetry forbids the line. Brackets give the direction of the field that is absorbed. Only the main shares of the kinetic energy are given. A line with no motion named may still stretch bonds.", "The remaining notes are on the crystal's structure and ground state.", "The gap in r²SCAN+rVV10 is typically 20 to 30% too narrow, by our tests."], "caution": "Some of these results are doubtful; see the notes after them.", "structure": {"cell": {"a": 7.13, "b": 16.552, "c": 7.447}, "sites": [["Ba", "8e", 0.25, 0.0178, 0.25], ["Ba", "8f", 0, 0.1763, 0.9414], ["P", "8f", 0, 0.1351, 0.5214], ["O", "4a", 0, 0, 0]], "relaxed_in": "r²SCAN+rVV10", "starting_structure": "a calculated one from the Materials Project"}, "values": {"infrared_active_lines": 17, "strongest_line_cm-1": 150, "its_intensity_km_per_mol": 1041, "total_intensity_km_per_mol": 4693, "highest_polar_longitudinal_frequency_cm-1": 397, "lines": [{"frequency_cm-1": -12, "symmetry": "B1g", "relative_intensity": null, "raman_active": true, "kinetic_energy": "Ba 97%"}, {"frequency_cm-1": 22, "symmetry": "B3u (∥ a)", "relative_intensity": 13, "raman_active": false, "kinetic_energy": "Ba 89%"}, {"frequency_cm-1": 35, "symmetry": "B2u (∥ b)", "relative_intensity": 47, "raman_active": false, "kinetic_energy": "O 68%, Ba 28%", "motion": "stretches Ba–O"}, {"frequency_cm-1": 38, "symmetry": "B2g", "relative_intensity": null, "raman_active": true, "kinetic_energy": "Ba 95%"}, {"frequency_cm-1": 45, "symmetry": "Au", "relative_intensity": null, "raman_active": false, "kinetic_energy": "Ba 100%"}, {"frequency_cm-1": 50, "symmetry": "Ag", "relative_intensity": null, "raman_active": true, "kinetic_energy": "Ba 99%"}, {"frequency_cm-1": 50, "symmetry": "Au", "relative_intensity": null, "raman_active": false, "kinetic_energy": "Ba 97%"}, {"frequency_cm-1": 58, "symmetry": "B1g", "relative_intensity": null, "raman_active": true, "kinetic_energy": "Ba 100%"}, {"frequency_cm-1": 61, "symmetry": "B1u (∥ c)", "relative_intensity": 3, "raman_active": false, "kinetic_energy": "Ba 96%"}, {"frequency_cm-1": 67, "symmetry": "B3g", "relative_intensity": null, "raman_active": true, "kinetic_energy": "Ba 96%"}, {"frequency_cm-1": 72, "symmetry": "B1u (∥ c)", "relative_intensity": 1, "raman_active": false, "kinetic_energy": "Ba 90%"}, {"frequency_cm-1": 82, "symmetry": "B3g", "relative_intensity": null, "raman_active": true, "kinetic_energy": "Ba 94%"}, {"frequency_cm-1": 83, "symmetry": "Ag", "relative_intensity": null, "raman_active": true, "kinetic_energy": "Ba 99%"}, {"frequency_cm-1": 85, "symmetry": "B1g", "relative_intensity": null, "raman_active": true, "kinetic_energy": "Ba 100%"}, {"frequency_cm-1": 89, "symmetry": "B2g", "relative_intensity": null, "raman_active": true, "kinetic_energy": "Ba 97%"}, {"frequency_cm-1": 92, "symmetry": "B2u (∥ b)", "relative_intensity": 0, "raman_active": false, "kinetic_energy": "Ba 99%"}, {"frequency_cm-1": 100, "symmetry": "B3u (∥ a)", "relative_intensity": 67, "raman_active": false, "kinetic_energy": "Ba 56%, P 41%"}, {"frequency_cm-1": 104, "symmetry": "Ag", "relative_intensity": null, "raman_active": true, "kinetic_energy": "Ba 97%"}, {"frequency_cm-1": 106, "symmetry": "B1u (∥ c)", "relative_intensity": 2, "raman_active": false, "kinetic_energy": "Ba 77%, O 19%"}, {"frequency_cm-1": 111, "symmetry": "B3u (∥ a)", "relative_intensity": 24, "raman_active": false, "kinetic_energy": "Ba 61%, P 37%"}, {"frequency_cm-1": 119, "symmetry": "B3g", "relative_intensity": null, "raman_active": true, "kinetic_energy": "Ba 99%"}, {"frequency_cm-1": 122, "symmetry": "B2u (∥ b)", "relative_intensity": 25, "raman_active": false, "kinetic_energy": "Ba 69%, P 18%"}, {"frequency_cm-1": 126, "symmetry": "B1g", "relative_intensity": null, "raman_active": true, "kinetic_energy": "P 97%"}, {"frequency_cm-1": 127, "symmetry": "B1u (∥ c)", "relative_intensity": 0, "raman_active": false, "kinetic_energy": "O 65%, P 22%", "motion": "stretches Ba–O"}, {"frequency_cm-1": 139, "symmetry": "B2g", "relative_intensity": null, "raman_active": true, "kinetic_energy": "P 92%"}, {"frequency_cm-1": 145, "symmetry": "Au", "relative_intensity": null, "raman_active": false, "kinetic_energy": "P 94%"}, {"frequency_cm-1": 150, "symmetry": "B1u (∥ c)", "relative_intensity": 100, "raman_active": false, "kinetic_energy": "P 78%, Ba 18%"}, {"frequency_cm-1": 160, "symmetry": "Ag", "relative_intensity": null, "raman_active": true, "kinetic_energy": "P 95%"}, {"frequency_cm-1": 162, "symmetry": "B3g", "relative_intensity": null, "raman_active": true, "kinetic_energy": "P 66%, Ba 34%"}, {"frequency_cm-1": 180, "symmetry": "B3g", "relative_intensity": null, "raman_active": true, "kinetic_energy": "Ba 66%, P 34%"}, {"frequency_cm-1": 190, "symmetry": "B2u (∥ b)", "relative_intensity": 47, "raman_active": false, "kinetic_energy": "P 93%"}, {"frequency_cm-1": 201, "symmetry": "B2u (∥ b)", "relative_intensity": 5, "raman_active": false, "kinetic_energy": "P 73%, O 17%"}, {"frequency_cm-1": 202, "symmetry": "B3g", "relative_intensity": null, "raman_active": true, "kinetic_energy": "P 91%"}, {"frequency_cm-1": 210, "symmetry": "B1u (∥ c)", "relative_intensity": 10, "raman_active": false, "kinetic_energy": "P 79%, O 16%"}, {"frequency_cm-1": 235, "symmetry": "Ag", "relative_intensity": null, "raman_active": true, "kinetic_energy": "P 100%"}, {"frequency_cm-1": 249, "symmetry": "B3u (∥ a)", "relative_intensity": 53, "raman_active": false, "kinetic_energy": "O 92%", "motion": "stretches Ba–O"}, {"frequency_cm-1": 251, "symmetry": "B1u (∥ c)", "relative_intensity": 53, "raman_active": false, "kinetic_energy": "O 86%", "motion": "stretches Ba–O"}, {"frequency_cm-1": 376, "symmetry": "Au", "relative_intensity": null, "raman_active": false, "kinetic_energy": "O 97%", "motion": "stretches Ba–O"}, {"frequency_cm-1": 397, "symmetry": "B2u (∥ b)", "relative_intensity": 0, "raman_active": false, "kinetic_energy": "O 98%", "motion": "stretches Ba–O"}]}, "ground_state": {"method": "r²SCAN+rVV10", "program": "dft", "energy_above_hull_meV_per_atom": 0, "magnetic_order": "none"}, "notes_on_the_results": {"notes": ["The Born charges, as means over directions and each element's atoms, are 2.55 for Ba, −3.58 for P and −3.04 for O.", "The polar mode at 35 cm⁻¹ is so soft that a small error in the forces would move it far.", "The lowest vibration at Γ, at 12i cm⁻¹, is too near zero to tell whether the crystal would distort."]}, "run_times": {"this_property": ["r²SCAN+rVV10 finite-difference Γ-point phonons with their ground state, 2 runs (14 atoms): 1.8 min (75 k-points) and 3.4 min (200 k-points) on 16 vCPUs (AMD EPYC).", "r²SCAN DFPT permittivity and Born charges with their ground state (14 atoms, 75 k-points, 6×6×6 k-mesh for the density and further k-points of its own for the field's response): 89 s on 16 vCPUs (AMD EPYC).", "Together these used 1.8 vCPU-hours."]}}